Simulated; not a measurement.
{"formula": "NaBF4", "space_group": "Cmcm", "property": "infrared spectrum", "method": {"name": "r²SCAN, from the harmonic vibrations at Γ and the Born charges", "program": "dft", "known_error": "In our tests of r²SCAN on 200 measured infrared and Raman lines of 41 crystals, half of the frequencies were within 1.6% and nine in ten within 7%, soft ones worst, but no intensity was compared with a measurement."}, "notes": ["By symmetry, the optical modes are 6Ag + 5B1g + 2B2g + 5B3g, seen in Raman spectra alone; 4B1u + 5B2u + 4B3u, seen in infrared spectra alone; and 2Au, seen in neither.", "Only a few kinds of bond are examined in naming a mode's motion, so it may also stretch others.", "The lines are at their harmonic, transverse frequencies. Stability away from Γ wasn't calculated. Intensities are areas, averaged over directions and for a mole of the formula as it's written. A relative one has the largest as 100, and is null where symmetry forbids the line. Brackets give the direction of the field that is absorbed. Only the main shares of the kinetic energy are given.", "The remaining notes are on the crystal's structure and ground state.", "The gap of a halide in r²SCAN is typically 25 to 35% too narrow, by our tests."], "caution": "Some of these results are doubtful; see the notes after them.", "values": {"infrared_active_lines": 13, "strongest_line_cm-1": 1020, "its_intensity_km_per_mol": 606, "total_intensity_km_per_mol": 2034, "highest_polar_longitudinal_frequency_cm-1": 1182, "lines": [{"frequency_cm-1": 41, "symmetry": "B1g", "relative_intensity": null, "raman_active": true, "kinetic_energy": "F 74%, Na 16%", "motion": "shifts BF₄ groups"}, {"frequency_cm-1": 89, "symmetry": "B1g", "relative_intensity": null, "raman_active": true, "kinetic_energy": "F 78%, Na 22%", "motion": "turns BF₄ groups"}, {"frequency_cm-1": 92, "symmetry": "Ag", "relative_intensity": null, "raman_active": true, "kinetic_energy": "F 63%, Na 27%", "motion": "shifts BF₄ groups"}, {"frequency_cm-1": 99, "symmetry": "B3g", "relative_intensity": null, "raman_active": true, "kinetic_energy": "F 81%, Na 15%", "motion": "turns BF₄ groups"}, {"frequency_cm-1": 105, "symmetry": "Au", "relative_intensity": null, "raman_active": false, "kinetic_energy": "F 100%", "motion": "turns BF₄ groups"}, {"frequency_cm-1": 106, "symmetry": "B2g", "relative_intensity": null, "raman_active": true, "kinetic_energy": "F 100%", "motion": "turns BF₄ groups"}, {"frequency_cm-1": 112, "symmetry": "B3g", "relative_intensity": null, "raman_active": true, "kinetic_energy": "F 88%", "motion": "shifts BF₄ groups"}, {"frequency_cm-1": 112, "symmetry": "B3u (∥ a)", "relative_intensity": 2, "raman_active": false, "kinetic_energy": "F 83%, Na 17%", "motion": "turns BF₄ groups"}, {"frequency_cm-1": 125, "symmetry": "B1u (∥ c)", "relative_intensity": 0, "raman_active": false, "kinetic_energy": "F 92%", "motion": "turns BF₄ groups"}, {"frequency_cm-1": 167, "symmetry": "B1g", "relative_intensity": null, "raman_active": true, "kinetic_energy": "Na 61%, F 37%"}, {"frequency_cm-1": 167, "symmetry": "B3u (∥ a)", "relative_intensity": 10, "raman_active": false, "kinetic_energy": "Na 62%, F 36%"}, {"frequency_cm-1": 170, "symmetry": "B2u (∥ b)", "relative_intensity": 15, "raman_active": false, "kinetic_energy": "Na 79%, F 20%"}, {"frequency_cm-1": 171, "symmetry": "Ag", "relative_intensity": null, "raman_active": true, "kinetic_energy": "Na 73%, F 25%"}, {"frequency_cm-1": 209, "symmetry": "B1u (∥ c)", "relative_intensity": 10, "raman_active": false, "kinetic_energy": "Na 71%, F 27%"}, {"frequency_cm-1": 221, "symmetry": "B3g", "relative_intensity": null, "raman_active": true, "kinetic_energy": "Na 81%, F 19%"}, {"frequency_cm-1": 337, "symmetry": "B2g", "relative_intensity": null, "raman_active": true, "kinetic_energy": "F 100%", "motion": "bends BF₄ groups"}, {"frequency_cm-1": 341, "symmetry": "Au", "relative_intensity": null, "raman_active": false, "kinetic_energy": "F 100%", "motion": "bends BF₄ groups"}, {"frequency_cm-1": 367, "symmetry": "Ag", "relative_intensity": null, "raman_active": true, "kinetic_energy": "F 100%", "motion": "bends BF₄ groups"}, {"frequency_cm-1": 375, "symmetry": "B2u (∥ b)", "relative_intensity": 0, "raman_active": false, "kinetic_energy": "F 100%", "motion": "bends BF₄ groups"}, {"frequency_cm-1": 510, "symmetry": "B1u (∥ c)", "relative_intensity": 0, "raman_active": false, "kinetic_energy": "F 90%", "motion": "bends BF₄ groups"}, {"frequency_cm-1": 521, "symmetry": "B3u (∥ a)", "relative_intensity": 1, "raman_active": false, "kinetic_energy": "F 91%", "motion": "bends BF₄ groups"}, {"frequency_cm-1": 524, "symmetry": "B1g", "relative_intensity": null, "raman_active": true, "kinetic_energy": "F 91%", "motion": "bends BF₄ groups"}, {"frequency_cm-1": 527, "symmetry": "B3g", "relative_intensity": null, "raman_active": true, "kinetic_energy": "F 92%", "motion": "bends BF₄ groups"}, {"frequency_cm-1": 549, "symmetry": "B2u (∥ b)", "relative_intensity": 2, "raman_active": false, "kinetic_energy": "F 91%", "motion": "bends BF₄ groups"}, {"frequency_cm-1": 551, "symmetry": "Ag", "relative_intensity": null, "raman_active": true, "kinetic_energy": "F 92%", "motion": "bends BF₄ groups"}, {"frequency_cm-1": 778, "symmetry": "B2u (∥ b)", "relative_intensity": 0, "raman_active": false, "kinetic_energy": "F 100%", "motion": "stretches B–F symmetrically"}, {"frequency_cm-1": 781, "symmetry": "Ag", "relative_intensity": null, "raman_active": true, "kinetic_energy": "F 100%", "motion": "stretches B–F symmetrically"}, {"frequency_cm-1": 1020, "symmetry": "B1u (∥ c)", "relative_intensity": 100, "raman_active": false, "kinetic_energy": "B 79%, F 21%", "motion": "stretches B–F antisymmetrically"}, {"frequency_cm-1": 1039, "symmetry": "B1g", "relative_intensity": null, "raman_active": true, "kinetic_energy": "B 79%, F 21%", "motion": "stretches B–F antisymmetrically"}, {"frequency_cm-1": 1052, "symmetry": "Ag", "relative_intensity": null, "raman_active": true, "kinetic_energy": "B 80%, F 19%", "motion": "stretches B–F antisymmetrically"}, {"frequency_cm-1": 1056, "symmetry": "B3u (∥ a)", "relative_intensity": 95, "raman_active": false, "kinetic_energy": "B 79%, F 21%", "motion": "stretches B–F antisymmetrically"}, {"frequency_cm-1": 1070, "symmetry": "B2u (∥ b)", "relative_intensity": 99, "raman_active": false, "kinetic_energy": "B 80%, F 19%", "motion": "stretches B–F antisymmetrically"}, {"frequency_cm-1": 1106, "symmetry": "B3g", "relative_intensity": null, "raman_active": true, "kinetic_energy": "B 79%, F 21%", "motion": "stretches B–F antisymmetrically"}]}, "structure": {"cell": {"a": 6.772, "b": 6.082, "c": 6.77}, "sites": [["Na", "4c", 0, 0.1481, 0.25], ["B", "4c", 0, 0.6515, 0.25], ["F", "8f", 0, 0.213, 0.5824], ["F", "8g", 0.1679, 0.5174, 0.25]], "relaxed_in": "r²SCAN", "starting_structure": "a measured one from the Crystallography Open Database"}, "ground_state": {"method": "r²SCAN", "program": "dft", "energy_above_hull_meV_per_atom": 0, "magnetic_order": "none"}, "notes_on_the_results": {"notes": ["The second strongest line, at 1070 cm⁻¹, is 99% as strong as the strongest, so a small error could make them change places.", "The Born charges, as means over directions and each element's atoms, are 1.10 for Na, 2.26 for B and −0.84 for F. A line's dipole needn't follow from the mean Born charges, since their principal values run from −1.33 to −0.56 for F."]}, "run_times": {"this_property": ["r²SCAN DFPT Γ-point phonons, permittivity and Born charges with their ground state (12 atoms, 72 k-points, further k-points of its own for the field's response): 19 s on 16 vCPUs (AMD EPYC)."]}}